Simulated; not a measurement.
{"formula": "Sc4Mo3", "space_group": "Cmme", "property": "magnetic ground state among collinear orders", "method": {"name": "r²SCAN", "program": "dft", "known_error": "On metals with no moment on V to Ni or in an f shell in our tests, it told rightly whether a magnet has a net moment or is an antiferromagnet in 4 of 7, gave moments to 7 of 18 that have no magnetic order, and made weak magnets' moments several times too large. Its competing phases and elements may have used any of our builds. Put on one zero, their energies agreed within 0.13 meV per atom in nine of ten, but about one magnetic run in fifty ended in another state."}, "notes": ["The moments are spins alone, and a site's is that within a sphere whose radius is about 0.4 of its atom's shortest bond.", "A label such as Mo1 counts that element's sites, in the structure's order.", "r²SCAN can give a metal moments that are too large, or that the real one lacks, and can choose the wrong order."], "caution": "Some of these results are doubtful; see the notes after them.", "structure": {"cell": {"a": 4.594, "b": 26.715, "c": 4.614}, "sites": [["Sc", "8m", 0, 0.0913, 0.2487], ["Sc", "8m", 0, 0.1878, 0.7419], ["Mo", "4g", 0, 0.25, 0.2215], ["Mo", "8m", 0, 0.0258, 0.7496]], "relaxed_in": "r²SCAN", "starting_structure": "a calculated one from the Alexandria database"}, "values": {"magnetic_order": "antiferromagnetic", "kind_of_order_is_decided_in_this_method": true, "net_moment_μB_per_formula_unit": 0.0, "site_moments_μB": {"Mo1": [0.95, -0.95]}, "list_of_orders": [{"order": "spins opposed in half of the Mo1–Mo1 pairs at 3.24 Å, all at 4.59 Å and half at 13.66 Å (0.6 μB on Mo)", "energy_meV_per_magnetic_atom": -6.0}, {"order": "parallel spins", "energy_meV_per_magnetic_atom": 0}, {"order": "spins opposed in none of the Mo1–Mo1 pairs at 3.24 Å, none at 4.59 Å and all at 13.66 Å", "energy_meV_per_magnetic_atom": 2.1}, {"order": "the ground state's order (spins opposed in half of the Mo1–Mo1 pairs at 3.24 Å, half at 4.59 Å and 1/4 at 13.66 Å)", "energy_meV_per_magnetic_atom": 2.2}]}, "ground_state": {"method": "r²SCAN", "program": "dft", "energy_above_hull_meV_per_atom": 99}, "notes_on_the_results": {"notes": ["By their coarse meshes of k-points, the list's energies can be several meV off.", "The crystal's relaxation began in space group I4/mmm with 7 atoms in the primitive cell, and didn't keep that symmetry.", "Spins are parallel out to 3.07 Å, and opposed in all of the Mo1–Mo1 pairs at 3.45 Å and in none at 4.59 Å. The spins form (001) layers 2.0 to 2.6 Å apart, two up and two down. In the usual tetragonal axes of the undistorted crystal, they are (110) layers.", "This is the lowest state found from six collinear starts. The list's distances and energies, per magnetic atom, are from rougher runs with fewer k-points, on the structure to which parallel spins first relaxed. With the two compared states relaxed and with the full k-points, this state lies 18.1 meV per magnetic atom below parallel spins. The order that is lowest in the list ends 22 meV per magnetic atom above this one. The list leaves out the state without moments, which lies at +16.7. The atoms that count as magnetic here are 1/3 of the Mo.", "This order ends lower than in the list, after a relaxation that shifts atoms by up to 0.13 Å.", "Parallel spins gain 14.5 meV per magnetic atom by a distortion that changes the crystal's symmetry, to which an opposed order led, and the comparison allows for that."]}}